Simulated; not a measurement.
{"formula": "CaFe2PN", "space_group": "Cmcm", "property": "altermagnetism and spin splitting", "method": {"name": "r²SCAN", "program": "dft", "known_error": "Its classing of a given order agreed with a second analysis for all 137 antiferromagnets in our tests, so it is as sure as the calculated order and structure."}, "notes": ["The remaining notes are on the crystal's structure and ground state.", "r²SCAN can give a metal moments that are too large, or that the real one lacks, and can choose the wrong order.", "r²SCAN puts the magnetic metals Cr, Fe and Co too low in energy beside many of their compounds, so this crystal's energy above the hull may be too high."], "caution": "The crystal's structure or ground state is in some doubt; see the notes after the results.", "structure": {"cell": {"a": 3.543, "b": 10.793, "c": 6.945}, "sites": [["Ca", "4c", 0, 0.4623, 0.25], ["Fe", "8f", 0, 0.166, 0.051], ["P", "4c", 0, 0.7346, 0.25], ["N", "4a", 0, 0, 0]], "relaxed_in": "r²SCAN", "starting_structure": "a calculated one from the Alexandria database"}, "values": {"is_altermagnet": false, "largest_spin_moment_within_a_sphere_μB": 2.38, "best_other_order_less_best_altermagnet_meV_per_magnetic_atom": -236}, "ground_state": {"method": "r²SCAN", "program": "dft", "energy_above_hull_meV_per_atom": 5, "magnetic_order": "antiferromagnetic"}, "notes_on_the_results": {"notes": ["In the calculated order, spins are parallel out to 2.63 Å, and opposed in all of the Fe–Fe pairs at 2.76 Å and in none at 3.54 Å. The real crystal's pattern can be another.", "It isn't an altermagnet, since a translation takes one spin's atoms to the other's, which makes the two spins' bands the same at every k-point. Of the orders that were searched, the best altermagnet lies 236 meV per Fe higher. That compares the best order of each sort on the structure and k-points of the search's rougher runs, and so leaves out what each gains by relaxing.", "The remaining notes are on the crystal's structure and ground state.", "The ground state's bands, in r²SCAN, touch or overlap only slightly, and that functional can close a real gap."]}}